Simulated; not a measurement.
{"formula": "LuB2", "space_group": "P6/mmm", "property": "relaxed structure and ground state", "method": {"name": "BEEF-vdW", "program": "VASP 6.6.1", "in_general": "The crystal is relaxed with density functional theory in VASP, a plane-wave PAW code, using BEEF-vdW, a nonlocal van der Waals functional that was trained on molecules, solids and surfaces, with spin. DFT starts from a learned potential's guess (PET-MAD or PET-OMat) where that lies near the starting structure, and from the starting structure too where the guess goes far. A few collinear magnetic orders are tried wherever a moment survives, and the relaxation keeps the starting symmetry unless such an order lowers it. All this is at 0 K, for perfectly ordered crystals, without zero-point energy, spin–orbit coupling or a Hubbard U. VASP gives the energies, forces and stresses, and our own optimiser moves the atoms and the cell, with the stress corrected for the finite cutoff."}, "values": {"volume_Å3_per_atom": 11.22, "density_g_per_cm3": 9.7, "formation_energy_eV_per_atom": -0.668, "band_gap_eV": 0.0, "magnetic_order": "none"}, "structure": {"cell": {"a": 3.236, "c": 3.71}, "sites": [["Lu", "1a", 0, 0, 0], ["B", "2d", "1/3", "2/3", 0.5]], "relaxed_in": "BEEF-vdW", "starting_structure": "a measured one from the Crystallography Open Database", "before_relaxation": {"space_group": "P6/mmm", "cell": {"a": 3.244, "c": 3.706}, "sites": [["Lu", "1a", 0, 0, 0], ["B", "2d", "1/3", "2/3", 0.5]]}}, "measured": ["Measured at an unlisted temperature: a = 3.244 Å and c = 3.706 Å (High Temperatures-High Pressures 22, 453, 1990; COD 1510749). The relaxed volume is 0.4% smaller."], "notes_on_the_results": {"notes": ["Relaxed LuB₂: space group P6/mmm, 3 atoms in the primitive cell, 11.22 Å³ per atom, 9.70 g/cm³", "Neighbours: Lu has 12 B at 2.63 Å and 6 Lu at 3.24 Å. B has 3 B at 1.87 Å and 6 Lu at 2.63 Å.", "Formation energy: −0.668 eV per atom, from hcp Lu (space group P6_3/mmc) and α-rhombohedral B (space group R-3m).", "Magnetism: no moments. No lower state came from starting with parallel spins.", "Band gap (BEEF-vdW): none, so it is a metal. The density of states at the Fermi level, averaged over about 0.1 eV, is 0.29 per eV per atom."]}, "run_times": {"this_calculation": ["VASP, BEEF-vdW single point, 3 runs (3 atoms, light settings): from 14 s (900 k-points) to 25 s (900 k-points, spin-polarised) on 16 vCPUs (Intel Xeon), summing to 55 s.", "The learned potential PET-OMat, finite-difference Hessian to precondition DFT's relaxation, 2 runs (3 atoms): 10 to 11 s each on 4 vCPUs (AMD EPYC).", "VASP, BEEF-vdW relaxation, 2 runs (3 atoms, 3 steps): 31 s (648 k-points) and 66 s (4,046 k-points) on 16 vCPUs.", "VASP, BEEF-vdW single point with band energies (3 atoms, 1,584 k-points, bands at 248 k-points): 24 s on 16 vCPUs (AMD EPYC).", "Together these used 48 vCPU-minutes."]}}